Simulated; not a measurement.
{"formula": "Li4CePu3S8", "space_group": "R-3m", "property": "refractive index and optical absorption", "method": {"name": "r²SCAN by independent particles, moved to HSE06's gap, without excitons, local fields, phonons or spin–orbit coupling", "program": "dft", "known_error": "We have no test on magnets, and in our tests on 54 other crystals with direct gaps over 1.2 eV, it missed the refractive index measured below the gap by 3% on average."}, "notes": ["Spin–orbit coupling, which is left out, splits a partly filled f shell, and may change the gap and this spectrum markedly.", "The onsets share the error of HSE06's gap. We have no test on such magnets, and in our tests on four magnetic dioxides of actinides HSE06 missed the measured gap by 0.3 eV on average.", "The remaining notes are on the crystal's structure and ground state.", "r²SCAN leaves the 4f electron of trivalent Ce at the Fermi level, which can make an insulator a metal. A partly filled 4f shell has several states in r²SCAN, and a calculation can end in one that is up to 0.1 eV per atom above the lowest.", "A partly filled 5f shell has several states in r²SCAN, and a calculation can end in one that is up to 0.1 eV per atom above the lowest, with another gap and another ranking of the magnetic orders.", "r²SCAN puts the filled 5f levels of plutonium too high and the empty ones too low, so the real gap may be much wider than r²SCAN's.", "r²SCAN can choose the wrong magnetic order, or give one to a crystal that really has none."], "caution": "Some of these results are doubtful; see the notes after them.", "values": {"refractive_index_at_long_wavelengths": 2.35, "electronic_permittivity": 5.51, "refractive_index_at_589_nm": 2.54, "refractive_index_at_589_nm_by_polarisation": {"across c": 2.68, "along c": 2.23}, "birefringence_at_long_wavelengths": 0.275, "birefringence_at_589_nm": 0.443, "abbe_number": null, "onset_of_direct_absorption_at_1_per_μm_eV": 2.32, "onset_above_band_gap_eV": 0.0, "onset_of_direct_absorption_at_10_per_μm_eV": 2.97, "direct_absorption_at_589_nm_per_μm": 0, "efficiency_of_an_ideal_solar_cell_0.5_μm_thick_by_direct_absorption_percent": 13.7}, "structure": {"cell": {"a": 8.08, "c": 18.485}, "sites": [["Li", "3a", 0, 0, 0], ["Li", "9e", 0.5, 0, 0], ["Ce", "3b", 0, 0, 0.5], ["Pu", "9d", 0.5, 0, 0.5], ["S", "6c", 0, 0, 0.2498], ["S", "18h", 0.1652, 0.8348, 0.082]], "relaxed_in": "r²SCAN", "starting_structure": "a calculated one from the Alexandria database"}, "ground_state": {"method": "r²SCAN", "program": "dft", "energy_above_hull_meV_per_atom": 16, "magnetic_order": "antiferromagnetic"}, "notes_on_the_results": {"notes": ["Every transition is moved up by 1.94 eV, which makes the least direct gap 2.32 eV, as in HSE06. That is also its band gap. The calculated cell, of 32 atoms, is nearly 8 copies of a smaller one, whose bands it folds together, so the least direct gap here may be an indirect gap of that smaller cell.", "The transition across r²SCAN's least direct gap is forbidden or nearly so: its Kane energy 2|p|²/m is under 0.01 eV. No transition at that point up to 3.0 eV higher has a mean Kane energy of 1 eV.", "Some polarisation reaches 1 per μm at 2.32 eV, and at 2.92 eV all of them do, a spread of 0.60 eV. By axis, it is first reached at 2.32 eV across c and 2.92 eV along c. In between, the strongest absorption falls back to 0.24 per μm, at 2.72 eV.", "Up to 9 eV, the mean ε₂, smoothed by 0.1 eV, has peaks of 1.0 at 2.5 eV, 3.8 at 3.4 eV and 6.6 at 6.2 eV.", "The mean index rises by 0.0566 from 656 to 486 nm, for an Abbe number of 27.2, which doesn't count, since the crystal absorbs at or near those wavelengths.", "Sunlight (AM1.5G) offers 8.7 mA/cm² above the band gap of 2.32 eV, of which a film 500 nm thick on a mirror, with no reflection at its front, absorbs 7.4. With only the radiative loss of a perfect absorber with that gap, a film's efficiency would be 13.7%. That is as uncertain as the absorption near the edge.", "The shift exceeds the gap that it corrects, so the strength of the absorption near the edge is uncertain. Where that absorption is strong, the index is uncertain too, even at long wavelengths. In a magnet one shift for all transitions is crude, and those within an ion's own shell, which colour many such crystals, are missing. With Pu, spin–orbit coupling could lower the edge by anything from almost nothing to about 1.2 eV, and no value from this spectrum is corrected for that. If p, d or f levels of Pu form a band edge, spin–orbit coupling mixes them, which can brighten a weak or forbidden transition, though not one that parity forbids, and can shrink the spread between polarisations. r²SCAN misplaces the f levels of Ce and Pu, so the transitions from or to them are unreliable.", "The remaining notes are on the crystal's structure and ground state.", "The ground state's moments on plutonium are the spins alone, without the orbital moments that spin–orbit coupling brings. The real moments on plutonium, and their order, may be quite different, or they may vanish."]}, "run_times": {"this_property": ["HSE06 single point with band energies, 2 runs (32 atoms, 16 k-points, bands at 3 k-points, spin-polarised): 7.6 to 29 min each on 32 vCPUs (Intel Xeon).", "PBEsol+U single point, 6 runs (32 atoms, 4 k-points, spin-polarised): 32 s to 17 min each on 4 vCPUs (Intel Xeon), summing to 65 min.", "PBEsol+U search for the lowest filling of the orbitals (32 atoms, 4 k-points, spin-polarised, light settings): 3.8 min on 4 vCPUs (Intel Xeon).", "r²SCAN single point with independent-particle optics, 2 runs (32 atoms, 64 k-points, spin-polarised): 2.5 min (1 k-point for the optics, 135 empty bands) and 99 min (227 empty bands, k·p interpolation between the k-points) on 16 vCPUs (Intel Xeon).", "Together these used 51 vCPU-hours."]}}